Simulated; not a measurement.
{"formula": "GaTaO4", "space_group": "P2/c", "property": "vacancy", "of": {"defect": "O vacancy", "site": ["O", "4g", 0.2718, 0.386, 0.4194], "charge": 0}, "method": {"name": "r²SCAN supercell, relaxed in a fixed cell", "program": "dft", "known_error": "In 25 pure metals the vacancy's energy was 0.3 eV from the measured one on average and up to 1.1 eV off, and O's in twelve oxides 0.8 eV and up to 1.9; no alloy or metallic compound was checked, and of magnetic compounds only two oxides, whose O vacancies were 0.3 and 0.9 eV too high."}, "notes": ["It is in a supercell of 96 atoms that repeats every 10.7 Å.", "In the compound the chemical potential of O is at most its element's, and wherever it is lower, the vacancy costs less by as much.", "Only the neutral defect was calculated, though in a crystal with a gap a charged one may cost less.", "An element's sites are numbered in the order in which the structure lists them.", "The values leave out spin–orbit coupling.", "The remaining notes are on the crystal's structure and ground state.", "In a wide-gap oxide of Ti, V, Nb, Ta, Mo or W, the gap in r²SCAN is typically 0 to 15% below the measured edge of absorption, by our tests."], "structure": {"cell": {"a": 4.595, "b": 5.574, "c": 4.966, "beta": 90.53}, "sites": [["Ga", "2e", 0, 0.1617, 0.25], ["Ta", "2f", 0.5, 0.6797, 0.25], ["O", "4g", 0.229, 0.1139, 0.9207], ["O", "4g", 0.2718, 0.386, 0.4194]], "relaxed_in": "r²SCAN", "starting_structure": "a calculated one from the Materials Cloud three-dimensional crystals database, as copied in the data set Massive Atomic Diversity"}, "values": {"formation_energy_with_its_atom_put_in_its_element_eV": 5.71, "the_same_with_no_atom_moved_eV": 6.25, "element_as": "O₂ molecules", "change_of_net_moment_muB": 0.0}, "ground_state": {"method": "r²SCAN", "program": "dft", "energy_above_hull_meV_per_atom": 0, "magnetic_order": "none"}, "notes_on_the_results": {"notes": ["Of the sites that DFT relaxed, the cheapest is O2.", "Relaxing moves the nearest atoms: 1 Ga by 0.60 Å inwards; 2 Ta by 0.09 Å outwards on average. The distances that shorten by 0.4 Å or more, to under 3.6 Å, are 1 Ga–Ta from 3.69 to 3.21 Å and 1 Ga–O from 3.68 to 3.26 Å.", "The crystal's gap in r²SCAN is 4.09 eV, and the vacancy leaves 2.0 electrons in it, about 1.4 eV above the valence band.", "A learned potential (PET-OMat) gave DFT its first guesses, and found no other low minimum by pushing the atoms around this vacancy. From the undistorted crystal, DFT reached the same energy. Also relaxed: O1, 0.22 eV higher (its largest move is Ga's 0.67 Å, its shortest new contact is Ga–O at 2.82 Å and its highest filled level lies about 1.6 eV above the valence band)."]}, "run_times": {"this_property": ["The learned potential PET-OMat, relaxations of a supercell with a vacancy (95 atoms, 2 defect positions): 94 s on 16 vCPUs (AMD EPYC).", "r²SCAN relaxation in a fixed cell, 5 runs (9 k-points): from 3.5 min (96 atoms, 4 steps) to 10 min (95 atoms, 13 steps) on 16 vCPUs (AMD EPYC), summing to 40 min.", "r²SCAN single point, 11 runs (95 atoms): from 39 s (9 k-points) to 3.3 min (9 k-points, spin-polarised) on 16 vCPUs (AMD EPYC), summing to 26 min.", "r²SCAN single point, 2 runs (12 atoms): 9 s (72 k-points) and 13 s (128 k-points) on 4 vCPUs (AMD EPYC).", "Together these used 18 vCPU-hours.", "Its runs, timed or not, include those on the perfect crystal, but not any shared ones behind its element's energy."]}}